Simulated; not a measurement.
{"formula": "CaLaRu2Si2", "space_group": "P4mm", "property": "orbital make-up of the electronic states", "method": {"name": "r²SCAN, with Löwdin's projections of the states", "program": "our DFT code", "known_error": "In our tests on 61 crystals, our DFT code and VASP agreed within 0.05 eV on a centre and 1 point on a share nine times in ten, but another choice of orbitals often changes a share by 10 to 60% of itself, and typically moves a centre by 0.1 eV, or by 0.3 for an early metal's d and 0.7 for a metal's p."}, "notes": ["Our DFT code projects the states on free atoms' orbitals, made orthogonal by Löwdin's method, and our own script averages over energy, so counts and shares are approximate.", "A shell's centre is the mean energy of the middle 80% of its filled states, over all its element's atoms, and its marks are the means around their 10% and 90% points. Its count includes its share of the bonds, so a formally empty shell has one too.", "Energies are from the Fermi level, and states are counted down to −12 eV, or −17 for La 5d and Si 3p. A shell may have gaps between its marks, so its centre is a mean and needn't be a level. Weight in a distant band can pull a mark far out, and the centre too.", "Densities of states are of both spins, and are converged to about 5%, except beside narrow peaks and in dips. Those at the Fermi level are averaged over about 0.1 eV, so beside a steep edge they take in its tail.", "The rest of the states lies in shells that aren't named, such as most elements' outer s, or in no orbital, as between the atoms. Most metals' empty p shells aren't projected on, so their neighbours' counts and shares take in part of that weight.", "The empty d shell of Ca is projected on for the shares, and not for the counts.", "The d shells of Ca and La are wide enough to take in part of the neighbours' states, so their weight in the filled states and at the Fermi level can be too high.", "The f shell of La is empty in the free atom, so its count is mixed in from other states, and its weight in the filled states and at the Fermi level depends much on the projection."], "values": {"filled_shells": {"La 5d": {"electrons_per_atom": 2.2, "centre_eV": -2.26, "lower_mark_eV": -6.4, "upper_mark_eV": -0.4}, "La 4f": {"electrons_per_atom": 0.2, "centre_eV": -1.8, "lower_mark_eV": -4.7, "upper_mark_eV": -0.3}, "Ru 4d": {"electrons_per_atom": 7.6, "centre_eV": -2.63, "lower_mark_eV": -5.0, "upper_mark_eV": -1.0}, "Si 3p": {"electrons_per_atom": 2.9, "centre_eV": -3.22, "lower_mark_eV": -4.8, "upper_mark_eV": -1.0}}, "states_at_the_fermi_level_per_eV_per_atom": 0.58, "mean_states_per_eV_per_atom_in_ranges_from_the_fermi_level": {"−1.5 to 0 eV": 0.72, "−0.3 to 0 eV": 0.43, "0 to 0.3 eV": 0.65, "0 to 1.5 eV": 0.7}, "shares_at_the_fermi_level_percent": {"La 5d": 29, "Ru 4d": 23, "Si 3p": 18, "Ca 3d": 16, "La 4f": 2, "the rest": 11}, "states_at_the_fermi_level_per_eV_per_atom_of_its_element": {"Ca 3d": 0.56, "La 5d": 1.02, "La 4f": 0.086, "Ru 4d": 0.4, "Si 3p": 0.3}}, "structure": {"cell": {"a": 4.263, "c": 6.852}, "sites": [["Ca", "1a", 0, 0, 0], ["La", "1b", 0.5, 0.5, 0.3644], ["Ru", "2c", 0.5, 0, 0.6888], ["Si", "1a", 0, 0, 0.5209], ["Si", "1b", 0.5, 0.5, 0.8521]], "relaxed_in": "r²SCAN", "starting_structure": "a calculated one from the Open Quantum Materials Database"}, "ground_state": {"method": "r²SCAN", "program": "our DFT code", "energy_above_hull_meV_per_atom": 1, "magnetic_order": "none"}, "notes_on_the_results": {"notes": ["Within 1.5 eV of the Fermi level the density of states, per eV and atom and averaged over about 0.1 eV, is highest (1.57) at −1.25 eV. It stays above half of that from −1.48 to −1.02 eV. Within 1.5 eV of the Fermi level it is lowest (0.34) at +0.65 eV."]}, "run_times": {"this_property": ["Our DFT code, r²SCAN single point with density of states, 2 runs (6 atoms, 320 k-points, 2,560-point k-mesh for the density of states): 56 s each on 4 vCPUs (AMD EPYC).", "Of these, the runs added for the analysis of the shells (methods run: r²SCAN) used 3.7 vCPU-minutes.", "Of these, the runs added for the analysis of the Fermi level (methods run: r²SCAN) used 3.7 vCPU-minutes.", "A calculation may also rest on runs that weren't added for it."]}}